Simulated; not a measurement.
{"material": "Rh(111) on TaN-ended Ta₂N(10−11) (ε-Fe₂N structure)", "family": "metal films on ceramics with which they would react", "design": {"metal": "Rh(111)", "substrate": "Ta2N(10-11):TaN"}, "interface": "Rh(111) on TaN-ended Ta₂N(10−11) (ε-Fe₂N structure)", "metal_structure": "fcc", "model": "A clean film on a clean face, at 0 K. It is strained to a common cell with at least six of its atoms to a layer, and never to a smaller one or a multiple of that, even where the two lattices match, so it usually meets the face at many different sites. The work of adhesion is the work to part them, or twice the metal's surface energy if that is less. The contact angle follows from it by the Young–Dupré equation.", "method": "r²SCAN+rVV10 with PAW at 450 eV, in the DFT code. The learned potential PET-MAD searched for the face's reconstruction and the film's placing, and DFT relaxed the lowest that it found, with the ceramic's lower half held and the film's outer layers rigid. There is no dipole correction. Each material's crystal and surface energy, and an insulator's band edges, were calculated once beforehand, and aren't among this design's timed runs.", "check_against_measurements": {"summary": "This method failed its check. On 45 pairs that would react, changes in the work of adhesion were 1.3 J/m² from those of liquid drops, mostly read at second hand, where 0.45 was allowed and predicting none gives 0.94. Under half of the large changes had the right sign. The drops' works were divided by 0.78, for temperature. A real drop lies on the products of its reaction, while this film lies on the unreacted crystal. The angle was not scored, and the height and any barrier are unchecked.", "properties": {}}, "warnings": ["This face's ending names its highest atoms, or an ionic crystal's highest cation, which needn't make up its whole outer plane."], "work_of_adhesion_J_per_m2": 3.8, "work_to_part_J_per_m2": 3.8, "work_to_part_before_sides_relax_J_per_m2": 4.81, "work_to_part_by_PET_MAD_J_per_m2": 3.27, "given_back_as_sides_relax_J_per_m2": {"film": 0.45, "ceramic": 0.56}, "contact_angle_degrees": 65, "metal_surface_energy_J_per_m2": 2.67, "ceramic_surface_energy_mean_of_both_faces_J_per_m2": 3.28, "first_layer_above_highest_ceramic_atom_angstrom": 1.96, "first_layer_to_nearest_ceramic_atom": {"Rh–Ta": {"least_angstrom": 2.38, "mean_angstrom": 2.74, "film_atoms": 12, "film_atoms_near_the_least": 6, "near_means_within_angstrom": 0.35}, "Rh–N": {"least_angstrom": 2.13, "mean_angstrom": 2.93, "film_atoms": 12, "film_atoms_near_the_least": 2, "near_means_within_angstrom": 0.35}}, "in_the_top_angstrom_of_a_cell_of_the_bare_face": "2 N and 2 Ta", "area_angstrom2": 70.9, "film_principal_strains": [-0.0146, -0.0349], "angle_as_laid_between_film_shortest_in_plane_bond_and_face_shortest_repeat_degrees": 0.0, "k_mesh": [5, 2, 1], "crystals": ["Ta₂N is indexed in P-31m, with a = 5.279 Å, c = 4.921 Å, as DFT relaxed it. It started from the Materials Project's entry mp-1079438, which PET-MAD relaxed first."], "structure_relaxed_by_PET_MAD": {"cell_angstrom": [[1.931, 4.913, 0.0], [-12.503, 4.913, 0.0], [0.0, 0.0, 28.836]], "elements": ["Ta", "Ta", "Ta", "Ta", "Ta", "Ta", "N", "N", "Ta", "Ta", "N", "N", "Ta", "Ta", "N", "N", "Ta", "Ta", "Ta", "Ta", "Ta", "Ta", "Ta", "Ta", "N", "N", "Ta", "Ta", "N", "N", "Ta", "Ta", "N", "N", "Ta", "Ta", "Ta", "Ta", "Ta", "Ta", "Ta", "Ta", "N", "N", "Ta", "Ta", "N", "N", "Ta", "Ta", "N", "N", "Ta", "Ta", "Rh", "Rh", "Rh", "Rh", "Rh", "Rh", "Rh", "Rh", "Rh", "Rh", "Rh", "Rh", "Rh", "Rh", "Rh", "Rh", "Rh", "Rh", "Rh", "Rh", "Rh", "Rh", "Rh", "Rh", "Rh", "Rh", "Rh", "Rh", "Rh", "Rh", "Rh", "Rh", "Rh", "Rh", "Rh", "Rh", "Rh", "Rh", "Rh", "Rh", "Rh", "Rh", "Rh", "Rh", "Rh", "Rh", "Rh", "Rh"], "positions_angstrom": [[-0.209, 1.63, 5.5], [-5.495, 6.543, 5.5], [-2.83, 2.124, 5.998], [-8.116, 7.037, 5.998], [-5.138, 3.947, 6.497], [-10.424, 8.86, 6.497], [-3.08, 4.065, 6.634], [-10.296, 4.065, 6.634], [-0.985, 4.128, 6.986], [-8.202, 4.128, 6.986], [0.511, 2.659, 7.172], [-6.705, 2.659, 7.172], [-3.323, 6.01, 7.468], [-10.539, 6.01, 7.468], [-1.179, 6.126, 7.834], [-8.396, 6.126, 7.834], [-0.962, 1.324, 8.128], [-6.248, 6.237, 8.128], [-3.303, 3.172, 8.697], [-8.588, 8.086, 8.697], [0.963, 3.393, 9.16], [-6.253, 3.393, 9.16], [-1.378, 5.267, 9.782], [-8.595, 5.267, 9.782], [-1.171, 0.46, 10.05], [-6.457, 5.374, 10.05], [-4.312, 5.486, 10.325], [-11.529, 5.484, 10.334], [-2.825, 3.965, 10.628], [-10.045, 3.967, 10.645], [-1.363, 2.421, 10.974], [-6.657, 7.333, 10.968], [0.766, 2.499, 11.205], [-4.518, 7.402, 11.187], [-4.315, 2.659, 11.432], [-9.607, 7.554, 11.436], [0.587, 4.478, 11.984], [-6.635, 4.448, 11.962], [-2.418, 4.771, 12.577], [-9.666, 4.742, 12.62], [0.592, 1.628, 13.256], [-4.689, 6.488, 13.256], [-2.534, 6.717, 13.385], [-9.765, 6.714, 13.423], [-2.376, 1.782, 13.828], [-7.664, 6.678, 13.735], [1.056, 5.191, 13.912], [-6.16, 5.154, 13.848], [-4.65, 3.675, 14.357], [-9.979, 8.638, 14.303], [-2.564, 3.815, 14.416], [-7.817, 8.612, 14.455], [-0.502, 3.893, 14.638], [-7.661, 3.918, 14.664], [-0.32, 4.882, 16.872], [0.629, 7.258, 16.701], [-1.936, 6.884, 16.578], [-4.513, 6.556, 16.018], [-0.975, 9.357, 16.434], [-3.559, 8.944, 16.746], [-6.098, 8.44, 17.013], [-8.629, 8.09, 16.512], [-5.133, 10.953, 16.636], [-7.678, 10.557, 16.704], [2.249, 5.224, 16.677], [3.18, 7.653, 16.384], [1.083, 4.287, 18.953], [2.035, 6.76, 18.946], [-0.558, 6.357, 19.016], [-3.122, 5.905, 18.762], [0.417, 8.791, 18.965], [-2.132, 8.379, 18.922], [-4.671, 7.95, 19.025], [-7.295, 7.535, 19.03], [-3.721, 10.446, 18.909], [-6.307, 10.038, 18.986], [-8.875, 9.617, 18.898], [-7.906, 12.083, 18.834], [2.463, 3.738, 21.148], [3.428, 6.194, 21.148], [0.862, 5.785, 21.148], [-1.704, 5.376, 21.148], [1.828, 8.242, 21.148], [-0.739, 7.832, 21.148], [-3.305, 7.423, 21.148], [-5.872, 7.013, 21.148], [-2.34, 9.879, 21.148], [-4.906, 9.47, 21.148], [-7.473, 9.06, 21.148], [-6.508, 11.517, 21.148], [-0.315, 4.83, 23.336], [0.65, 7.286, 23.336], [-1.916, 6.877, 23.336], [-4.483, 6.467, 23.336], [-0.951, 9.333, 23.336], [-3.517, 8.924, 23.336], [-6.084, 8.514, 23.336], [-8.65, 8.105, 23.336], [-5.118, 10.971, 23.336], [-7.685, 10.562, 23.336], [2.251, 5.239, 23.336], [3.217, 7.696, 23.336]]}, "structure_relaxed_by_DFT": {"cell_angstrom": [[1.931, 4.913, 0.0], [-12.503, 4.913, 0.0], [0.0, 0.0, 28.836]], "elements": ["Ta", "Ta", "Ta", "Ta", "Ta", "Ta", "N", "N", "Ta", "Ta", "N", "N", "Ta", "Ta", "N", "N", "Ta", "Ta", "Ta", "Ta", "Ta", "Ta", "Ta", "Ta", "N", "N", "Ta", "Ta", "N", "N", "Ta", "Ta", "N", "N", "Ta", "Ta", "Ta", "Ta", "Ta", "Ta", "Ta", "Ta", "N", "N", "Ta", "Ta", "N", "N", "Ta", "Ta", "N", "N", "Ta", "Ta", "Rh", "Rh", "Rh", "Rh", "Rh", "Rh", "Rh", "Rh", "Rh", "Rh", "Rh", "Rh", "Rh", "Rh", "Rh", "Rh", "Rh", "Rh", "Rh", "Rh", "Rh", "Rh", "Rh", "Rh", "Rh", "Rh", "Rh", "Rh", "Rh", "Rh", "Rh", "Rh", "Rh", "Rh", "Rh", "Rh", "Rh", "Rh", "Rh", "Rh", "Rh", "Rh", "Rh", "Rh", "Rh", "Rh", "Rh", "Rh"], "positions_angstrom": [[-0.209, 1.63, 5.5], [-5.495, 6.543, 5.5], [-2.83, 2.124, 5.998], [-8.116, 7.037, 5.998], [-5.138, 3.947, 6.497], [-10.424, 8.86, 6.497], [-3.08, 4.065, 6.634], [-10.296, 4.065, 6.634], [-0.985, 4.128, 6.986], [-8.202, 4.128, 6.986], [0.511, 2.659, 7.172], [-6.705, 2.659, 7.172], [-3.323, 6.01, 7.468], [-10.539, 6.01, 7.468], [-1.179, 6.126, 7.834], [-8.396, 6.126, 7.834], [-0.962, 1.324, 8.128], [-6.248, 6.237, 8.128], [-3.303, 3.172, 8.697], [-8.588, 8.086, 8.697], [0.963, 3.393, 9.16], [-6.253, 3.393, 9.16], [-1.378, 5.267, 9.782], [-8.595, 5.267, 9.782], [-1.171, 0.46, 10.05], [-6.457, 5.374, 10.05], [-4.309, 5.48, 10.3], [-11.528, 5.477, 10.31], [-2.84, 3.949, 10.61], [-10.055, 3.948, 10.622], [-1.373, 2.414, 10.973], [-6.655, 7.332, 10.964], [0.753, 2.491, 11.181], [-4.524, 7.396, 11.171], [-4.312, 2.628, 11.42], [-9.616, 7.535, 11.404], [0.57, 4.466, 11.96], [-6.636, 4.441, 11.945], [-2.429, 4.738, 12.558], [-9.696, 4.718, 12.604], [0.585, 1.593, 13.206], [-4.683, 6.479, 13.227], [-2.54, 6.682, 13.36], [-9.786, 6.679, 13.373], [-2.387, 1.753, 13.82], [-7.677, 6.669, 13.667], [1.066, 5.166, 13.873], [-6.146, 5.152, 13.824], [-4.661, 3.643, 14.337], [-9.996, 8.592, 14.261], [-2.588, 3.804, 14.413], [-7.841, 8.575, 14.456], [-0.507, 3.852, 14.58], [-7.676, 3.896, 14.588], [-0.308, 4.965, 16.748], [0.637, 7.315, 16.642], [-1.94, 6.951, 16.588], [-4.473, 6.602, 15.962], [-0.961, 9.402, 16.411], [-3.561, 9.018, 16.7], [-6.086, 8.518, 16.922], [-8.595, 8.182, 16.426], [-5.112, 11.02, 16.561], [-7.65, 10.636, 16.653], [2.284, 5.314, 16.592], [3.196, 7.758, 16.409], [1.08, 4.352, 18.857], [2.035, 6.818, 18.861], [-0.55, 6.423, 18.93], [-3.113, 5.977, 18.756], [0.431, 8.859, 18.882], [-2.129, 8.443, 18.857], [-4.678, 8.016, 18.939], [-7.28, 7.601, 18.941], [-3.719, 10.506, 18.839], [-6.302, 10.099, 18.915], [-8.869, 9.679, 18.822], [-7.893, 12.145, 18.8], [2.469, 3.8, 21.073], [3.435, 6.257, 21.073], [0.868, 5.847, 21.073], [-1.698, 5.438, 21.073], [1.834, 8.304, 21.073], [-0.733, 7.895, 21.073], [-3.299, 7.485, 21.073], [-5.866, 7.076, 21.073], [-2.334, 9.942, 21.073], [-4.9, 9.532, 21.073], [-7.467, 9.123, 21.073], [-6.502, 11.579, 21.073], [-0.309, 4.892, 23.26], [0.656, 7.349, 23.26], [-1.91, 6.939, 23.26], [-4.477, 6.53, 23.26], [-0.945, 9.396, 23.26], [-3.511, 8.986, 23.26], [-6.078, 8.577, 23.26], [-8.644, 8.168, 23.26], [-5.112, 11.034, 23.26], [-7.679, 10.624, 23.26], [2.257, 5.302, 23.26], [3.223, 7.758, 23.26]]}, "notes_on_the_results": {"warnings": ["By PET-MAD's energies of known phases, these two would react, by 0.36 eV an atom. This is their contact before any new phase has grown."]}, "run_times": ["search of a film's placings with PET-MAD (102 atoms): 66 s on 16 vCPUs (AMD EPYC).", "r²SCAN+rVV10 relaxation of a slab, 5 runs (48 to 102 atoms): 34 to 1,463 s each on 16 vCPUs (AMD EPYC, Intel Xeon)."]}